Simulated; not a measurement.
{"film": "TiSi2", "face": "C54-TiSi₂(131)", "precursor": "TiF4", "co_reactants": ["SiHCl3", "H2"], "about": "A calculated cycle of thermal atomic layer deposition (ALD), in growth on one face of the film itself, so it says nothing of nucleation on another material. Its values are calculated, and use a measurement only where they say so. The precursor and the process may never have been tried, and volatility wasn't calculated. * marks an adsorbed species, (g) a gas and (s) a solid. Formulas show which atoms are joined, and no multiple bonds.", "caveat": "In rev-vdW-DF2's tests of this slab with Cl, CO and an adatom, a finer k-mesh than the energies' moved an energy of adsorption by up to 0.01 eV (0.8%), a wider cell (where the site was the same) by 0.008 eV (0.5%), and more held layers by 0.01 eV (0.7%), where the percentages are of those energies' mean size. By rev-vdW-DF2's static energies this ending would take up more Si even at the film's Si-poor limit, so a lone fragment here binds to a face that would probably be partly covered. The film is taken to be this form of the crystal, though it may grow in another, or be amorphous.", "series": ["Thermal ALD on C54-TiSi₂(131) with SiHCl3 and then H2, in which the metal's precursor changes", "Thermal ALD on C54-TiSi₂(131) from TiF4, in which the co-reactant changes", "Thermal ALD from TiF4 and SiHCl3 and then H2, in which the film or its face changes"], "conditions": "TiF4 at 10 Pa for 2 s, then SiHCl3 at 100 Pa for 10 s, then H2 at 100 Pa for 10 s, each followed by 5 s in vacuum.", "method": {"slab": "The slab was cut from the crystal at rev-vdW-DF2's lattice (a = 4.805, b = 8.267, c = 8.541 Å), and is 7.5 Å thick, with its lowest 50% of atoms held and Si and Ti outermost. In rev-vdW-DF2 its surface energy is 10% above that of the lowest face that was tried, (111), at chemical potentials midway between those of the film's equilibria with its two neighbouring solids.", "dft": "Plane-wave PAW DFT in our DFT code. Each adsorbed fragment and each step was calculated alone on a slab about 11 to 14 Å wide. Learned potentials proposed poses and paths, and rev-vdW-DF2 gave the structures and the adsorbates' harmonic vibrations. r²SCAN+rVV10, optB88-vdW and RPBE are single points on those. optB88-vdW is close kin to rev-vdW-DF2, so their agreement shows little. RPBE has no dispersion, and can leave a molecule unbound on those structures, which acts as a false barrier to its landing, so its kinetics means little for bulky precursors.", "network": "The steps were listed by rule: the loss of each ligand, the scissions of small fragments, chosen transfers of H and of ligands, and the ways to volatile products. A step outside that list may be faster. A metal complex or silane that any of our cycles doses is taken only in the pose in which it lands, even where a step makes it on the face. Some have a form that is lower by 0.2 to about 2 eV, so such a step can be far too slow.", "rates": "Harmonic transition-state theory, on the adsorbates' own modes less a saddle's lowest, with those under 50 cm⁻¹ raised to that, and ideal gases with their full entropy. There's no tunnelling, and equivalent paths count once. Diffusion and a molecule's landing in its adsorbed state are assumed to have no barrier. An atom joins or leaves a solid, with no barrier, as a bare adatom. On a flat face a lone one usually lies well above the solid, so the last ligand may leave more easily at a real step or island. A metal atom can also do so with one of the face's O, as at a kink, and in a further run with one halogen. Either can give etching, which may or may not be real. Where DFT's layers of a compound film's own elements, or of Al or Zn, gather into islands, atoms also pass straight between those and the solids, which can speed etching as well as growth, though a step's values are a lone adatom's. Other atoms first have to leave theirs.", "simulation": "Our own mean-field rate equations, with 15 sites a nm² and nothing fitted to measurements, ran from the clean face for up to 100 cycles. Residues can go on building up for thousands, so even a growth that isn't marked as still changing may later fall, or stop. By-products never return, one with a metal, Si or B but no C or H leaves no faster than its vapour pressure in that functional allows (where it isn't also a reactant, and the calculated solids and 100 Pa of O2 can make it up; RPBE's is often many powers of ten above the others', and can give false etching), and the face keeps its structure. In a cycle, residues stay on top and block the face, and a solid that their chemical potentials favour is only noted. The precursor was also run by itself, on the steps that all its cycles on this face share, and once more with its metal's carbides, nitrides, oxides and phosphides free to grow and one atomic layer of the film within reach. Any carbon of its own can also become graphite, with no barrier, in a third such run, and in no other. In those three its own O, and its N except on a nitride, are crowded as its other fragments are. No other solid has a surface of its own, so the model can miss the growth of an oxide that ends a real window. The cycles ended sooner only where they repeated exactly, or were very slow to integrate. Any others are marked as still changing if their deposit varied by over 5% plus 0.005 atoms a nm² in the last 30, unless they swing. A swing's mean can depend on the time steps. The metal and each calculated compound of the film's two elements can grow, with no barrier to nucleation or to mixing, though a bare metal atom reaches a compound only through its pure solid, and one atomic layer of the earlier film can react in each cycle, or in the whole of a reactant's run by itself. Many windows rest on that depth. Si or B that nothing takes up stays adsorbed, so its dose limits itself by assumption. Bare foreign adatoms that are under 1e-20 a site name no solid, unless the face also holds islands of them, or bare carbon chains.", "crowding": "A fragment's binding weakens as in DFT's layers of it, or of one with the same two or more atoms other than H, and steeply beyond the densest, which a small cell can make too sharp for a large ligand. Any other, and NH3, is raised by the layer's spreading pressure times its van der Waals footprint, and if it's volatile by at most its binding. Any attraction in DFT's layers is left out, unless single atoms gather into islands. A gas with a calculated vapour pressure counts as volatile above 1e-4 Pa, a sharp switch that can itself start or stop the growth. Only this cycle's own layers lend their curves, so another cycle on this face may crowd the same fragment differently. A molecule that may lie on top of the layer takes almost no room, so one that evaporates slowly can pile up past a layer. A metal complex's saddle is raised as its reactants are, and any other by the mean of its two sides. There are no hydrogen bonds between unlike species, so NH3 and H2O are hindered too much. In 5678 of our rev-vdW-DF2 calculations of a fragment or a saddle in a layer of another, made after this rule was chosen, the mean rise was 0.52 eV, and 0.80 eV by this rule, whose mean error was 0.50 eV (77% of the rises' mean size). 40% of those layers were of O, CO, Cl or F, and 75% on pure metals. A full layer can jam, since a step's products need their whole size in it, which can give a false lack of growth. Growth can be very sensitive to those sizes: making one residue 7% smaller cut one cycle's a hundredfold, and giving fragments that differ only in H their own sizes, in place of one, moved some onsets by over 200 K, in several functionals alike. The model also assumes that H crowds only H, that bare metal atoms crowd only each other, that a co-reactant's own O, N, halogen, Si, B, Al or Zn species crowd only each other (but for O beside a halide or oxide precursor), and that all the rest crowd each other. In DFT's layers those groups do crowd each other. The assumption stands in for a real layer's defects and for reactions on top of it, so the groups' amounts can add up to more than a real face holds. One further run has a single group."}, "checks_against_measurements": ["This model missed our pass mark against published processes (70% of each outcome right, and temperatures within 50 K, better than guessing their median and 75% in order). So did an earlier version, whose cases guided its changes. It ran at its own doses, on flat faces, and is fitted to no case, but wasn't built blind to any. Growth counted, self-limited or not, at any temperature that the paper tried, unless one foreign solid stayed favoured. The figures are rev-vdW-DF2's. Its new cases are too few for a pass. Of 6 processes that grew the metal, it grew it in 3, but all of those are just old cases with one more dose. In 6 that grew an oxide or a nitride, it grew no metal, but nothing else either. For 7 precursors, its temperatures of decomposition were a mean 219 K from the published ones (42% of the absolute temperature; +162 K with its sign), or 120 K (23%; +40 K) if their carbon can become graphite, against 85 K for guessing their median. Many of the published ones are only upper bounds, and one is disputed. On the old cases, which are no test of the changes, it grew the metal in 19 of the 24 that did (RPBE in 4, and rev-vdW-DF2 in 2 if every adsorbate crowds every other), and wrongly in 3 of the 11 that didn't. It was off by 78 K (16%; +58 K) in 18 lowest reported temperatures of growth, against 47 K for guessing, and by 267 K (50%; +255 K) in 8 of decomposition, or 126 K (24%; +37 K) with graphite, against 86 K. Temperatures outside 50 to 650 °C count as those ends, and without graphite 9 of the 15 precursors didn't decompose below 650 °C. Most of the processes that grew the metal burn the ligands of Ru, Rh or Ir, and none confirms the model's growth from a chloride, or of a silicide or an aluminide.", "The model also missed our pass mark on published processes for Co, Cu, Ni, Pt, W and four nitrides, with no silicide or aluminide among them. They were listed beforehand, but the model was then changed after runs on closely related cycles, and a few weren't calculated. In rev-vdW-DF2 it grew the metal in 13 of 15 that did (7 if every adsorbate crowds every other, and 4 in RPBE), though two of those were only a Cu precursor's own decomposition. The count stayed at 13 until more of nitrogen's steps were added, which made it 14, but that came after these results had been seen, so the gain is no test. It grew the metal in just 2 of 12 more that had been set aside as poorer tests. It grew a conducting nitride in 2 of 10 that did, and only from 450 °C. Of 28 that gave an oxide, another nitride or nothing, it wrongly grew the conductor in 11 (4 with that crowding), and nothing in 14. With O₂ or O₃ as the only co-reactant, all 12 processes of Co, Cu, Ni and W really gave oxides, but it gave the metal in 7. It was off by a mean 122 K (23% of the absolute temperature; +89 K with its sign) in 11 lowest reported temperatures of growth, most of all on the nitrides, against 79 K for guessing their median. In 11 temperatures of decomposition, many only bounds and none on Cu or Ni, it was off by 264 K (51%; +264 K), or 135 K (26%; +84 K) with graphite, against 66 K. Those figures count as 650 °C the 2 that didn't grow below that, and the 7 that didn't decompose (1 with graphite).", "Against the tabulated enthalpies of 26 whole reactions of 12 precursors (halides, carbonyls and RuO₄), for each molecule of precursor, the mean absolute error was 1.57 eV (47% of the mean size) in rev-vdW-DF2, 1.59 (47%) in r²SCAN+rVV10, 1.94 (57%) in optB88-vdW and 1.76 (52%) in RPBE. Every one was too far uphill in every method, so the methods' spread doesn't show this error. VASP repeated three of them in all but RPBE, and was a further 0.05 to 0.36 eV uphill (2% to 13% of the error). In rev-vdW-DF2, 93 differences between them of over 0.3 eV (5.1 on average) were 15% off, and 95% had the right sign. So rev-vdW-DF2 missed our pass mark (0.5 eV and 15%). For 3 that burn two precursors' ligands, the mean absolute error was 5.53 eV (8.9% of the mean size) in rev-vdW-DF2, 4.46 (7.1%) in r²SCAN+rVV10, 5.67 (9.1%) in optB88-vdW and 4.88 (7.8%) in RPBE. So rev-vdW-DF2 missed our pass mark (the same).", "Against 15 barriers of small molecules on Ru, Rh, Ir and NiAl, derived from measurements (three are those of functionals that match molecular beams, one of them RPBE), the mean absolute error was 0.41 eV (46% of the mean size) in rev-vdW-DF2, 0.50 (55%) in r²SCAN+rVV10, 0.35 (39%) in optB88-vdW and 0.16 (18%) in RPBE. On average rev-vdW-DF2 put the 7 from the gas 0.56 eV (77%) too low, the 5 splittings on the surface 0.29 eV (31%) too low and the 3 recombinations 0.28 eV (22%) too high. In rev-vdW-DF2, 29 differences between them of over 0.2 eV (0.87 on average) were 58% off, and 86% had the right sign. So rev-vdW-DF2 missed our pass mark (0.2 eV and 25%, with differences under 50% off and 85% right in sign). RPBE met it. Trends between faces are barely tested. No measured case had a halogen, a precursor or a large ligand, or was on Mo or a silicide.", "Against 9 binding energies of H, O and small molecules on Ru, Rh and Ir, derived from measurements, the mean absolute error was 0.33 eV (29% of the mean size) in rev-vdW-DF2, 0.49 (43%) in r²SCAN+rVV10, 0.33 (29%) in optB88-vdW and 0.29 (25%) in RPBE. In rev-vdW-DF2, all of them were too strong. RPBE's error is mostly that of NH₃ and two alkanes, which it binds too weakly or not at all. In rev-vdW-DF2, 7 differences between them of over 0.2 eV (0.61 on average) were 25% off, and 100% had the right sign. So rev-vdW-DF2 missed our pass mark (0.2 eV and 25%, with differences under 50% off and 85% right in sign). Trends between faces are barely tested. No measured case had a halogen, a precursor or a large ligand, or was on Mo or a compound."], "this_network": {"fragments": 48, "steps": {"with a saddle": 58, "with no saddle on their lowest proposed path": 4, "with an estimated top": 3, "dropped, since a fragment of theirs falls apart by itself": 3, "left out for want of a value": 1}, "layers": 9, "left_out": ["SiCl* + H* → HCl* + Si*"]}, "how_steps_are_given": "Each functional's list is the reaction energy and the barrier (electronic, in eV), and log10 of the rate constant per second at 200, 300 and 400 °C. All are for the bare face, and count from reactants that lie apart, so crowding changes them. A rate is the constant times each reactant's coverage, and a landing's is for one site at its dose's pressure. The bonds and the prefactor are rev-vdW-DF2's, and the prefactor goes with the electronic barrier at 300 °C. The lists of fastest steps rank only scissions, chosen transfers and desorption, and not additions or most other reverse steps, which may be faster.", "cycle": {"simulation": "rev-vdW-DF2's at 400 °C", "outcome": "etching", "route": "A closed route for one unit of film, which doesn't run at any useful rate. It's pieced together from the commonest steps in any of that simulation's cycles, with a preference for taking up a co-reactant and for ordinary by-products.", "net": {"reaction": "TiF4(g) + 7/2 SiHCl3(g) + 4 H2(g) → TiSi2(s) + SiHF3(g) + 1/2 SiF2(g) + 21/2 HCl(g)", "electronic energy, and free energy at 200, 300 and 400 °C with each gas at 1 bar, in eV": {"rev-vdW-DF2": [7.63, 5.25, 4.76, 4.27], "r²SCAN+rVV10": [8.2, 5.82, 5.33, 4.85], "optB88-vdW": [8.36, 5.98, 5.49, 5.01], "RPBE": [7.65, 5.27, 4.78, 4.29]}, "agreement": "The functionals agree on the sign at 300 °C, where they differ by up to 0.73 eV, or 14% of its mean size.", "by_other_methods": {"about": "Enthalpy at 298 K, partly from measurement. The gases and the solid's free atoms are in each method, in Gaussians, with rev-vdW-DF2's vibrations. The atoms condense by their elements' measured enthalpies of sublimation (CRC Handbook, 2000), and a compound forms from its elements in rev-vdW-DF2. It has no spin–orbit coupling, whose lowering of a heavy atom would put deposition further downhill. No rate or simulation uses it. Against the tabulated enthalpies of 12 reductions of gaseous halides and oxides by H₂, the mean absolute error was 0.46 eV (20% of the mean size) in ωB97M-V, 0.55 (23%) in ωB97M(2) and 0.35 (15%) in CCSD(T). So ωB97M-V missed our pass mark (0.5 eV and 15%). On the 26 reactions by which the slabs' methods were checked, the mean absolute error was 0.72 eV (21% of the mean size) in ωB97M-V, 0.85 (25%) in ωB97M(2) and 0.32 (9.4%) in CCSD(T). On the 3 that burn ligands, the mean absolute error was 1.68 eV (2.7% of the mean size) in ωB97M-V, 1.68 (2.7%) in ωB97M(2) and 0.32 (2.1%) in CCSD(T) (on the 1 that gave a value). No scored case had Rh or Ir.", "enthalpy_at_25_°C_eV": {"CCSD(T)": 6.53, "ωB97M-V": 6.77, "ωB97M(2)": 6.83}}}, "doses": [{"dose": "TiF4", "sum": "TiF4(g) + 1/2 Si* → TiF3* + 1/2 SiF2(g)", "steps": [{"step": "TiF4(g) → TiF4*", "rev-vdW-DF2": [-2.57, 0.0, 3.9, 3.8, 3.8], "r²SCAN+rVV10": [-2.91, 0.0, 3.9, 3.8, 3.8], "optB88-vdW": [-2.68, 0.0, 3.9, 3.8, 3.8], "RPBE": [-1.59, 0.0, 3.9, 3.8, 3.8]}, {"step": "TiF4* → TiF3* + F*", "times": "1/2", "rev-vdW-DF2": [-0.86, 0.3, 9.7, 10.3, 10.6], "r²SCAN+rVV10": [-0.86, 0.36, 9.1, 9.8, 10.2], "optB88-vdW": [-0.87, 0.31, 9.6, 10.2, 10.6], "RPBE": [-0.91, 0.21, 10.7, 11.1, 11.3], "bonds_at_the_saddle": "Ti–F 3.04 Å", "log10_prefactor": 12.9}, {"step": "TiF4* + Si* → TiF3* + SiF*", "times": "1/2", "rev-vdW-DF2": [0.02, 0.97, 2.8, 4.6, 5.8], "r²SCAN+rVV10": [-0.05, 1.1, 1.3, 3.4, 4.8], "optB88-vdW": [0.04, 0.97, 2.8, 4.6, 5.8], "RPBE": [-0.05, 0.96, 2.9, 4.6, 5.9], "bonds_at_the_saddle": "Ti–F 3.51 Å, F–Si 2.34 Å", "log10_prefactor": 13.1}, {"step": "SiF* + F* → SiF2*", "times": "1/2", "rev-vdW-DF2": [0.36, 0.4, 8.0, 8.8, 9.3], "r²SCAN+rVV10": [0.29, 0.38, 8.3, 9.0, 9.5], "optB88-vdW": [0.37, 0.42, 7.8, 8.6, 9.2], "RPBE": [0.43, 0.47, 7.3, 8.1, 8.8], "bonds_at_the_saddle": "F–Si 2.11 Å", "log10_prefactor": 12.3}, {"step": "SiF2* → SiF2(g)", "times": "1/2", "rev-vdW-DF2": [2.49, 2.49, -8.6, -4.1, -1.0], "r²SCAN+rVV10": [2.98, 2.98, -13.8, -8.4, -4.7], "optB88-vdW": [2.43, 2.43, -7.9, -3.6, -0.6], "RPBE": [1.97, 1.97, -3.0, 0.5, 2.9], "log10_prefactor": 17.8}]}, {"dose": "SiHCl3", "sum": "7/2 SiHCl3(g) → 7/2 SiCl2* + 7/2 HCl(g)", "steps": [{"step": "SiHCl3(g) → SiHCl3*", "times": "7/2", "rev-vdW-DF2": [-0.97, 0.0, 4.8, 4.8, 4.8], "r²SCAN+rVV10": [-1.0, 0.0, 4.8, 4.8, 4.8], "optB88-vdW": [-1.03, 0.0, 4.8, 4.8, 4.8], "RPBE": [-0.01, 0.0, 1.1, 1.3, 1.4]}, {"step": "SiHCl3* → SiCl3* + H*", "times": "7/2", "note": "In DFT further bonds parted beyond its top.", "rev-vdW-DF2": [-1.33, 0.16, 12.4, 12.5, 12.6], "r²SCAN+rVV10": [-1.21, 0.27, 11.1, 11.5, 11.8], "optB88-vdW": [0.17, 12.2, 12.4, 12.5], "RPBE": [-1.06, 0.18, 12.1, 12.3, 12.4], "bonds_at_the_saddle": "Si–H 1.65 Å", "log10_prefactor": 13.9}, {"step": "SiCl3* → SiCl2* + Cl*", "times": "7/2", "rev-vdW-DF2": [-1.16, 0.05, 12.2, 12.3, 12.4], "r²SCAN+rVV10": [-1.36, 0.1, 11.7, 11.9, 12.1], "optB88-vdW": [-1.16, 0.04, 12.3, 12.4, 12.5], "RPBE": [-1.16, 0.07, 12.0, 12.2, 12.3], "bonds_at_the_saddle": "Si–Cl 2.76 Å", "log10_prefactor": 12.8}, {"step": "Cl* + H* → HCl(g)", "times": "7/2", "note": "No minimum was found for HCl*, whose pieces stand for it.", "rev-vdW-DF2": [2.25, 2.25, -8.7, -4.5, -1.7], "r²SCAN+rVV10": [2.33, 2.33, -9.5, -5.2, -2.3], "optB88-vdW": [2.33, 2.33, -9.5, -5.2, -2.2], "RPBE": [1.76, 1.76, -3.4, -0.2, 2.0], "log10_prefactor": 15.3}]}, {"dose": "H2", "sum": "TiF3* + 7/2 SiCl2* + 4 H2(g) → TiSi2(s) + SiHF3(g) + 7 HCl(g) + 1/2 Si*", "steps": [{"step": "TiF3* → TiF2* + F*", "rev-vdW-DF2": [-0.05, 1.04, 1.6, 3.5, 4.9], "r²SCAN+rVV10": [0.02, 1.16, 0.3, 2.5, 4.0], "optB88-vdW": [-0.06, 1.03, 1.7, 3.6, 5.0], "RPBE": [0.02, 1.04, 1.6, 3.6, 4.9], "bonds_at_the_saddle": "Ti–F 3.78 Å", "log10_prefactor": 12.7}, {"step": "SiCl2* → SiCl* + Cl*", "times": "7/2", "rev-vdW-DF2": [-0.21, 0.01, 12.2, 12.3, 12.3], "r²SCAN+rVV10": [-0.21, 0.02, 12.1, 12.2, 12.2], "optB88-vdW": [-0.27, 0.01, 12.3, 12.3, 12.4], "RPBE": [-0.42, 0.01, 12.3, 12.3, 12.3], "bonds_at_the_saddle": "Si–Cl 2.56 Å", "log10_prefactor": 12.4}, {"step": "TiF2* → TiF* + F*", "rev-vdW-DF2": [0.96, 1.18, 0.2, 2.4, 3.9], "r²SCAN+rVV10": [0.97, 1.09, 1.1, 3.2, 4.6], "optB88-vdW": [0.93, 1.11, 0.9, 3.0, 4.4], "RPBE": [0.85, 1.21, -0.1, 2.1, 3.7], "bonds_at_the_saddle": "Ti–F 3.19 Å", "log10_prefactor": 12.8}, {"step": "H2(g) → H2*", "times": "4", "rev-vdW-DF2": [-0.39, 0.0, 5.8, 5.7, 5.7], "r²SCAN+rVV10": [-0.43, 0.0, 5.8, 5.7, 5.7], "optB88-vdW": [-0.38, 0.0, 5.8, 5.7, 5.7], "RPBE": [-0.17, 0.0, 5.8, 5.7, 5.7]}, {"step": "SiCl* → Cl* + Si*", "times": "5/2", "rev-vdW-DF2": [-1.02, 0.01, 12.1, 12.1, 12.1], "r²SCAN+rVV10": [-0.97, 0.02, 12.0, 12.0, 12.0], "optB88-vdW": [-1.07, 0.01, 12.1, 12.1, 12.1], "RPBE": [-0.91, 0.02, 12.0, 12.0, 12.1], "bonds_at_the_saddle": "Si–Cl 2.11 Å", "log10_prefactor": 12.2}, {"step": "TiF* → Ti* + F*", "rev-vdW-DF2": [0.51, -0.1, 2.2, 3.9], "r²SCAN+rVV10": [0.65, -1.5, 1.1, 2.9], "optB88-vdW": [0.52, 1.22, 0.2, 2.5, 4.0], "RPBE": [0.49, 1.16, 0.8, 2.9, 4.5], "bonds_at_the_saddle": "Ti–F 3.61 Å", "log10_prefactor": 13.2}, {"step": "SiCl* + F* → SiClF*", "rev-vdW-DF2": [0.26, 0.43, 7.6, 8.4, 8.9], "r²SCAN+rVV10": [0.2, 0.44, 7.5, 8.3, 8.8], "optB88-vdW": [0.29, 0.45, 7.3, 8.1, 8.7], "RPBE": [0.46, 0.62, 5.5, 6.7, 7.5], "bonds_at_the_saddle": "F–Si 2.23 Å", "log10_prefactor": 12.1}, {"step": "SiClF* → SiF* + Cl*", "note": "Its lowest proposed path had no saddle. Any further barrier is the height of a pose on that path over the lowest one.", "rev-vdW-DF2": [-0.4, 0.02, 13.0, 13.1, 13.1], "r²SCAN+rVV10": [-0.36, 0.02, 13.0, 13.1, 13.1], "optB88-vdW": [-0.45, 0.01, 13.0, 13.1, 13.1], "RPBE": [-0.51, 0.01, 13.0, 13.1, 13.1], "log10_prefactor": 13.2}, {"step": "SiF* + F* → SiF2*", "values": "as above"}, {"step": "SiF2* + F* → SiF3*", "rev-vdW-DF2": [0.44, 0.57, 6.0, 7.0, 7.8], "r²SCAN+rVV10": [0.36, 0.54, 6.2, 7.2, 8.0], "optB88-vdW": [0.46, 0.58, 5.8, 6.9, 7.7], "RPBE": [0.53, 0.63, 5.3, 6.5, 7.3], "bonds_at_the_saddle": "Si–F 2.19 Å", "log10_prefactor": 12.0}, {"step": "H2* → 2 H*", "times": "4", "rev-vdW-DF2": [-0.09, 0.43, 8.0, 8.7, 9.1], "r²SCAN+rVV10": [-0.08, 0.42, 8.2, 8.8, 9.2], "optB88-vdW": [-0.07, 0.51, 7.2, 8.0, 8.5], "RPBE": [-0.02, 0.48, 7.6, 8.3, 8.8], "bonds_at_the_saddle": "H–H 1.12 Å", "log10_prefactor": 12.5}, {"step": "SiF3* + H* → SiHF3*", "note": "Its lowest proposed path had no saddle. Any further barrier is the height of a pose on that path over the lowest one.", "rev-vdW-DF2": [0.2, 0.27, 10.1, 10.6, 10.9], "r²SCAN+rVV10": [0.29, 0.34, 9.3, 10.0, 10.4], "optB88-vdW": [0.1, 0.27, 10.0, 10.5, 10.9], "RPBE": [0.21, 0.23, 10.5, 10.9, 11.2], "log10_prefactor": 12.9}, {"step": "SiHF3* → SiHF3(g)", "rev-vdW-DF2": [1.27, 1.27, 3.4, 5.7, 7.2], "r²SCAN+rVV10": [1.36, 1.36, 2.5, 4.9, 6.5], "optB88-vdW": [1.32, 1.32, 2.9, 5.2, 6.8], "RPBE": [0.47, 0.47, 12.0, 12.7, 13.1], "log10_prefactor": 16.8}, {"step": "Cl* + H* → HCl(g)", "times": "7", "values": "as above"}, {"step": "Ti* → Ti(s)", "reaction_energy_eV": {"rev-vdW-DF2": -0.28, "r²SCAN+rVV10": -0.21, "optB88-vdW": -0.27, "RPBE": -0.27}}, {"step": "1/2 Ti(s) + Si* → 1/2 TiSi2(s)", "times": "2", "reaction_energy_eV": {"rev-vdW-DF2": -0.21, "r²SCAN+rVV10": -0.22, "optB88-vdW": -0.13, "RPBE": -0.18}}]}]}, "competing_reactions": {"fastest_steps_of_each_reactant_and_ligand": {"TiF4*": [{"step": "TiF4* → TiF3* + F*", "values": "as above"}, {"step": "TiF4* + Si* → TiF3* + SiF*", "values": "as above"}, {"step": "TiF4* + H* → TiF3* + HF*", "note": "Its top is the highest of several saddles.", "rev-vdW-DF2": [0.57, 1.2, 0.5, 2.9, 4.6], "r²SCAN+rVV10": [0.56, 0.0, 2.5, 4.3], "optB88-vdW": [0.64, 1.25, -0.1, 2.4, 4.2], "RPBE": [0.45, 0.98, 2.8, 4.8, 6.2], "bonds_at_the_saddle": "Ti–F 3.39 Å, F–H 0.94 Å", "log10_prefactor": 13.4}, {"step": "TiF4* → TiF4(g)", "rev-vdW-DF2": [2.57, 2.57, -10.0, -5.4, -2.2], "r²SCAN+rVV10": [2.91, 2.91, -13.7, -8.5, -4.8], "optB88-vdW": [2.68, 2.68, -11.2, -6.4, -3.1], "RPBE": [1.59, 1.59, 0.4, 3.1, 5.1], "log10_prefactor": 17.1}], "SiHCl3*": [{"step": "SiHCl3* → SiCl3* + H*", "values": "as above"}, {"step": "SiHCl3* → SiHCl2* + Cl*", "rev-vdW-DF2": [-2.17, 0.18, 11.0, 11.3, 11.6], "r²SCAN+rVV10": [-2.09, 0.22, 10.6, 11.0, 11.3], "optB88-vdW": [-2.15, 0.2, 10.8, 11.1, 11.4], "RPBE": [-1.89, 0.23, 10.4, 10.8, 11.1], "bonds_at_the_saddle": "Cl–Si 2.17 Å", "log10_prefactor": 12.9}, {"step": "SiHCl3* → SiHCl3(g)", "rev-vdW-DF2": [0.97, 0.97, 6.6, 8.2, 9.3], "r²SCAN+rVV10": [1.0, 1.0, 6.3, 7.9, 9.1], "optB88-vdW": [1.03, 1.03, 5.9, 7.7, 8.9], "RPBE": [0.01, 0.01, 13.0, 13.1, 13.1], "log10_prefactor": 16.7}], "H2*": [{"step": "H2* → H2(g)", "rev-vdW-DF2": [0.39, 0.39, 10.4, 10.9, 11.3], "r²SCAN+rVV10": [0.43, 0.43, 9.9, 10.5, 11.0], "optB88-vdW": [0.38, 0.38, 10.4, 11.0, 11.3], "RPBE": [0.17, 0.17, 12.7, 12.8, 12.9], "log10_prefactor": 14.3}, {"step": "H2* → 2 H*", "values": "as above"}, {"step": "H2* + F* → HF* + H*", "rev-vdW-DF2": [1.34, 1.51, -4.0, -1.3, 0.6], "r²SCAN+rVV10": [1.34, 1.52, -4.0, -1.3, 0.6], "optB88-vdW": [1.44, 1.63, -5.2, -2.2, -0.2], "RPBE": [1.35, 1.55, -4.3, -1.5, 0.4], "bonds_at_the_saddle": "H–H 1.53 Å, H–F 1.02 Å", "log10_prefactor": 12.1}]}, "the_precursor_alone": {"about": "One dose and purge of the precursor on the clean face at 400 °C, in rev-vdW-DF2's simulation.", "gases_given_off_less_taken_up_per_nm2": {"TiF4(g)": -4.8, "SiF2(g)": 2.4, "TiF3(g)": 0.71, "SiF4(g)": 0.0089}, "left_on_each_nm2": {"TiF3*": 4.1, "Si*": 2.8, "TiF2*": 0.083}, "doubt": "For its gases to leave at 400 °C, the model's crowding has to weaken their binding: TiF3's by at least 1.4 eV. On a real face they may stay, or react in another way.", "one_of_its_routes": "1/2 TiSi2(s) + TiF4(g) → 1/2 TiSi(s) + TiF3* + 1/2 SiF2(g)", "steps": [{"step": "TiF4(g) → TiF4*", "values": "as above"}, {"step": "TiF4* → TiF3* + F*", "values": "as above"}, {"step": "TiSi2(s) → TiSi(s) + Si*", "times": "1/2", "reaction_energy_eV": {"rev-vdW-DF2": -0.51, "r²SCAN+rVV10": -0.6, "optB88-vdW": -0.61, "RPBE": -0.53}}, {"step": "Si* + F* → SiF*", "times": "1/2", "rev-vdW-DF2": [0.88, 0.99, 1.7, 3.5, 4.8], "r²SCAN+rVV10": [0.81, 0.97, 1.9, 3.7, 5.0], "optB88-vdW": [0.91, 1.02, 1.4, 3.3, 4.6], "RPBE": [0.87, 0.99, 1.7, 3.5, 4.8], "bonds_at_the_saddle": "F–Si 1.67 Å", "log10_prefactor": 12.2}, {"step": "SiF* + F* → SiF2*", "times": "1/2", "values": "as above"}, {"step": "SiF2* → SiF2(g)", "times": "1/2", "values": "as above"}]}, "by_thermodynamics": {"about": "Each reactant's most favourable overall reaction by itself or with the film, whatever its rate, among the calculated solids and this network's gases, by rev-vdW-DF2's free energy at 300 °C.", "TiF4": {"reaction": "2 TiSi2(s) + TiF4(g) → 3 TiSi(s) + SiF4(g)", "electronic energy, and free energy at 200, 300 and 400 °C with each gas at 1 bar, in eV": {"rev-vdW-DF2": [-0.56, -0.35, -0.31, -0.28], "r²SCAN+rVV10": [-1.02, -0.81, -0.77, -0.74], "optB88-vdW": [-0.76, -0.55, -0.51, -0.48], "RPBE": [-0.28, -0.07, -0.03, 0.01]}, "agreement": "The functionals agree on the sign at 300 °C, where they differ by up to 0.74 eV, or 183% of its mean size."}, "SiHCl3": {"reaction": "3/4 TiSi2(s) + SiHCl3(g) → 5/2 Si(s) + 3/4 TiCl4(g) + 1/2 H2(g)", "electronic energy, and free energy at 200, 300 and 400 °C with each gas at 1 bar, in eV": {"rev-vdW-DF2": [-0.21, -0.34, -0.36, -0.38], "r²SCAN+rVV10": [-0.17, -0.3, -0.32, -0.34], "optB88-vdW": [-0.52, -0.65, -0.67, -0.7], "RPBE": [-0.19, -0.32, -0.34, -0.36]}, "agreement": "The functionals agree on the sign at 300 °C, where they differ by up to 0.35 eV, or 83% of its mean size."}, "H2": "none"}, "decomposition_in_the_gas": {"method": "Single points in Gaussian bases in our DFT code, on PBE0-D3(BJ) structures, for the single steps that a search with the learned potential OrbMol-v2 found likeliest. Saddles have transition-state theory's rates, and bonds that break without one a ceiling, from rejoining at every collision. The rates are for 10 Pa of the vapour in 100 Pa of N2, and are forward ones alone, so less is lost where the products rejoin. Surfaces, chains and routes of several steps aren't counted, and can be far faster. Against 5 measured rates of silanes' and aluminium alkyls' eliminations at high pressure, the rates were off by a mean factor of 18.1 in ωB97M-V, 19.8 in PBE0-D3(BJ) and 86.0 in r²SCAN-D4. As free-energy barriers, in ωB97M-V, 8 differences between them of over 0.2 eV (0.68 on average) were 29% off, and 100% had the right sign. So ωB97M-V missed our pass mark (tenfold, with differences under 50% off and 85% right in sign). No transition metal's rate was checked, nor the slowing at low pressure. These rates aren't in the simulation.", "TiF4": {"fastest_at_400_°C": "TiF4 → TiF3 + F", "log10 of a ceiling on the calculated channels' forward rate per second at 200, 300 and 400 °C": {"ωB97M-V": [-42.3, -32.2, -25.2], "PBE0-D3(BJ)": [-42.5, -32.3, -25.3], "r²SCAN-D4": [-46.8, -35.9, -28.3], "ωB97M(2)": [-43.5, -33.2, -26.0], "CCSD(T)": [-43.4, -33.1, -26.0]}}, "SiHCl3": {"fastest_at_400_°C": "SiHCl3 → SiCl2 + HCl", "log10 of the calculated channels' forward rate per second at 200, 300 and 400 °C": {"ωB97M-V": [-18.0, -12.5, -8.6], "PBE0-D3(BJ)": [-16.2, -11.0, -7.4], "r²SCAN-D4": [-15.6, -10.5, -7.0], "ωB97M(2)": [-18.8, -13.1, -9.2], "CCSD(T)": [-18.4, -12.8, -8.9]}}, "H2": {"fastest_at_400_°C": "H2 → 2 H", "log10 of a ceiling on the calculated channels' forward rate per second at 200, 300 and 400 °C": {"ωB97M-V": [-39.8, -31.6, -25.8], "PBE0-D3(BJ)": [-38.0, -30.1, -24.5], "r²SCAN-D4": [-39.4, -31.3, -25.6], "ωB97M(2)": [-39.8, -31.6, -25.8], "CCSD(T)": [-40.2, -31.9, -26.1]}}}}, "simulated_growth": {"about": "Simulated every 25 °C. Growth is the metal's atoms a nm² in the last cycle, and counts from 0.15. It's unlimited, as in chemical vapour deposition, if it's over 30 or if a dose of the precursor by itself still deposits over a quarter as much after 200 to 1,900 s of it, on the shared steps, which lack any traps or routes that this cycle's add. That deposit may then still be changing, by tenfold or more. What one reactant deposits otherwise is named at about that share, and etching is a net loss of the metal. Such rates assume an endless supply of gas. Self-limited growth needn't be saturated, since the cycle may clear the residues that stop a reactant by itself. A window is where growth is self-limited, the metal's share of the deposit is within 9 at.% of the film's, the precursor doesn't go on depositing with its residues, and no foreign solid is named. One is named only if it's favoured at the end of every dose (in unlimited growth, of the precursor's), among the elements and the incomplete set of compounds, nearly all binary, that were calculated. The face also has to hold over one atom a nm² of each of its foreign elements, even if only in whole ligands, so a solid may be favoured within a window too. Of several, the one that gains most for each of its atoms is named, though another may be more stable. All four functionals put every checked deposition from a halide, a carbonyl or RuO4 too far uphill, by about half of its enthalpy's mean size, so a lack of growth, or etching, may be false even where they agree.", "doubt": "TiF3 leaves as fast as its vapour pressure in the model allows at 275 to 300 °C in rev-vdW-DF2; 375 to 475 °C in r²SCAN+rVV10; 325 to 400 °C in optB88-vdW. That rate is an upper bound, and the pressure can be several powers of ten off, so any etching, onset or end of growth there is unsure. Up to 400 °C the film is etched as TiCl4 in only some functionals (350 to 400 °C in rev-vdW-DF2; 300 to 400 °C in optB88-vdW; 350 to 400 °C in RPBE), so that may be their error.", "rev-vdW-DF2": {"outcomes": {"50 to 75 °C": "no growth of TiSi2, with solid TiCl3 favoured", "100 to 325 °C": "no growth of TiSi2", "350 to 425 °C": "etching", "450 to 650 °C": "etching; a dose converts or removes nearly all of the main solid within reach, so the amounts may depend on that assumed depth"}, "°C": [100, 150, 200, 250, 300, 350, 400], "Ti in a cycle": [0, 0, 0, 0, -0.0097, -0.4, -1.2], "Si in a cycle": [0, 0, 0, 0, -0.019, -0.79, -2.4], "Ti from the precursor alone": [0, 0, 0, 0, 0, -0.0076, -0.11], "still_changing_in_the_last_cycle": "100 °C", "at_325_°C_where_the_cycles_give_no_growth": {"left_on_each_nm2": {"Si*": 5.9, "TiF3*": 4.0, "Cl*": 1.3, "TiF2*": 0.18}}}, "r²SCAN+rVV10": {"outcomes": {"50 to 450 °C": "no growth of TiSi2", "475 °C": "etching", "500 to 650 °C": "etching; a dose converts or removes nearly all of the main solid within reach, so the amounts may depend on that assumed depth"}, "°C": [100, 150, 200, 250, 300, 350, 400], "Ti in a cycle": [0, 0, 0, 0, 0, 0, 0], "Si in a cycle": [0, 0.016, 0, 0, 0, 0, 0], "Ti from the precursor alone": [0, 0, 0, 0, 0, 0, -0.046], "still_changing_in_the_last_cycle": "300 °C", "at_400_°C_where_the_cycles_give_no_growth": {"left_on_each_nm2": {"Si*": 13, "TiF3*": 3.7, "TiF2*": 0.42}, "most_limiting_step": "TiF* → Ti* + F*, in the dose and purge of H2. Made ten times faster both ways, it raises the growth a few cycles later from -0.00015 to 0.0021, the most of 23 tried that pile up no residue. Over the last 20 of 200 more cycles the mean growth is 0.0021 with that haste, and -0.00015 without. It makes a bare adatom, which real growth may not need."}}, "optB88-vdW": {"outcomes": {"50 to 75 °C": "no growth of TiSi2, with solid TiCl3 favoured", "100 to 275 °C": "no growth of TiSi2", "300 to 350 °C": "etching", "375 to 650 °C": "etching; a dose converts or removes nearly all of the main solid within reach, so the amounts may depend on that assumed depth"}, "°C": [100, 150, 200, 250, 300, 350, 400], "Ti in a cycle": [0, 0, 0, 0, -0.25, -1.6, -5.0], "Si in a cycle": [-0.02, 0.0072, 0, 0, -0.49, -3.1, -10], "Ti from the precursor alone": [0, 0, 0, 0, 0, -0.026, -0.14], "where_the_film_loses_almost_only_Si,_which_can't_last": "75 to 125 °C", "at_275_°C_where_the_cycles_give_no_growth": {"left_on_each_nm2": {"TiF3*": 3.9, "SiCl2*": 2.4, "Si*": 1.9, "Cl*": 1.2}}}, "RPBE": {"outcomes": {"50 to 325 °C": "no growth of TiSi2", "350 to 375 °C": "etching", "400 to 650 °C": "etching; a dose converts or removes nearly all of the main solid within reach, so the amounts may depend on that assumed depth"}, "°C": [100, 150, 200, 250, 300, 350, 400], "Ti in a cycle": [0, 0, 0, 0, -0.024, -0.33, -0.49], "Si in a cycle": [0.011, 0, 0, 0, -0.048, -0.66, -0.97], "Ti from the precursor alone": [0, 0, 0, 0, -0.011, -0.092, "etches all within reach"], "at_325_°C_where_the_cycles_give_no_growth": {"left_on_each_nm2": {"Si*": 2.9, "TiF3*": 2.6, "TiF2*": 0.85, "F*": 0.13}}}, "rev-vdW-DF2, if every adsorbate crowds every other": {"50 to 400 °C": "no growth of TiSi2", "425 to 450 °C": "etching", "475 to 650 °C": "etching; a dose converts or removes nearly all of the main solid within reach, so the amounts may depend on that assumed depth"}, "rev-vdW-DF2, if a metal atom can join or leave the film with one halogen, as at a kink": {"50 to 75 °C": "no growth of TiSi2, with solid TiCl3 favoured", "100 to 300 °C": "no growth of TiSi2", "325 to 400 °C": "etching", "425 to 650 °C": "etching; a dose converts or removes nearly all of the main solid within reach, so the amounts may depend on that assumed depth"}}, "one_simulated_cycle": {"about": "Cycle 7 of rev-vdW-DF2's simulation at 400 °C, on each nm². Only the largest amounts are given.", "doses": [{"dose": "TiF4", "gases_given_off_less_taken_up": {"TiF4(g)": -2.1, "TiF3(g)": 2.1, "SiF2(g)": 0.88}, "left_after_its_purge": {"Si*": 4.4, "TiF3*": 4.0, "TiCl3*": 0.66, "TiCl2*": 0.29, "TiF2*": 0.16, "Cl*": 0.052}, "change_in_solids": {"TiSi2(s)": -0.66, "TiSi(s)": 0.63}}, {"dose": "SiHCl3", "gases_given_off_less_taken_up": {"SiCl2(g)": 87, "SiHCl3(g)": -85, "HCl(g)": 73, "H2(g)": 6.1, "TiCl4(g)": 1.2, "SiF2(g)": 0.052}, "left_after_its_purge": {"TiF3*": 3.9, "SiCl2*": 1.9, "Si*": 1.6, "Cl*": 0.78, "TiCl3*": 0.77, "TiF2*": 0.27}, "change_in_solids": {"TiSi(s)": -1.3, "TiSi2(s)": 0.39, "Ti5Si4(s)": -0.028}}, {"dose": "H2", "gases_given_off_less_taken_up": {"HCl(g)": 4.4, "H2(g)": -2.2, "SiHF3(g)": 0.056, "HF(g)": 0.049, "SiF2(g)": 0.0061}, "left_after_its_purge": {"Si*": 4.6, "TiF3*": 3.6, "TiCl3*": 0.67, "TiF2*": 0.51, "TiCl2*": 0.28, "Cl*": 0.054}, "change_in_solids": {"TiSi2(s)": -0.94, "TiSi(s)": 0.66, "Ti5Si4(s)": 0.023}}]}, "simulated_window_up_to_400_°C": {"rev-vdW-DF2": "none", "r²SCAN+rVV10": "none", "optB88-vdW": "none", "RPBE": "none", "agreement": "No functional has one.", "rev-vdW-DF2, if every adsorbate crowds every other": "none", "rev-vdW-DF2, if the steps whose tops weren't found have no barrier": "none", "rev-vdW-DF2, if a metal atom can join or leave the film with one halogen, as at a kink": "none"}}